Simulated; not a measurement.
{"formula": "K3TlNp2Te6", "space_group": "C2/m", "property": "Mössbauer parameters", "of": {"nucleus": "237Np"}, "method": {"name": "r²SCAN+rVV10", "program": "dft", "known_error": "In our tests its isomer shifts missed 6 measured ones by 6 mm/s on average, of a range of 92."}, "notes": ["The parameters are for atoms at rest. They are calculated with harder PAW data than usual. Velocities are for the γ ray of 59.54 keV. The coupling is eQVzz, for the ground level's tabulated quadrupole moment Q of +3886 mb (Stone, IAEA, INDC(NDS)-0833, 2021).", "The isomer shift is against NpAl₂, from the density at the nucleus by a straight line that is fitted to the measured shifts of 6 sites. So few sites, of which only one is in a metal, make the known error itself unsure. The one of Np(VI) was missed by 16 mm/s when it was left out of the fit. We haven't compared this nucleus's calculated couplings with measured ones.", "Spin–orbit coupling is left out, which can move the gradients at and beside Tl, Np and Te. In our tests it moved some heavy elements' by next to nothing, and Bi's in Bi₂Se₃ by over half.", "The gradients are those of the magnetic state, whose order, uneven filling of the orbitals or slight distortion can give a site a gradient or an asymmetry that the structure's symmetry forbids.", "The remaining notes are on the crystal's structure and ground state.", "A partly filled 5f shell has several states in r²SCAN, and a calculation can end in one that is up to 0.1 eV per atom above the lowest, with another gap and another ranking of the magnetic orders. In our tests, r²SCAN's volumes for metals with moments on uranium, plutonium or americium ran from 6% too small to 15% too large.", "The ground state's moments on neptunium are the spins alone, without the orbital moments that spin–orbit coupling brings. The real moments on neptunium, and their order, may be quite different, and in many such metals they vanish.", "DFT can miss strong correlation in the 5f bands of neptunium, so the real states at the Fermi level may be quite different.", "The ground state's band edges weren't searched for again with spin–orbit coupling, so its gap with that may be too wide. The ground state's two gaps alone don't show whether spin–orbit coupling has inverted the bands.", "r²SCAN+rVV10 can give a metal moments that are too large, or that the real one lacks, and can choose the wrong order."], "caution": "The crystal's structure or ground state is in some doubt; see the notes after the results.", "structure": {"cell": {"a": 7.955, "b": 13.763, "c": 8.493, "beta": 108.15}, "sites": [["K", "2a", 0, 0, 0], ["K", "4g", 0, 0.3436, 0], ["Tl", "2d", 0, 0.5, 0.5], ["Np", "4h", 0, 0.1679, 0.5], ["Te", "4i", 0.2139, 0, 0.7119], ["Te", "8j", 0.2483, 0.1787, 0.2836]], "relaxed_in": "r²SCAN+rVV10", "starting_structure": "a calculated one from the Alexandria database"}, "values": {"sites": {"Np": {"isomer_shift_mm_per_s": 10, "quadrupole_coupling_mm_per_s": null}}}, "ground_state": {"method": "r²SCAN+rVV10", "program": "dft", "energy_above_hull_meV_per_atom": 36, "magnetic_order": "antiferromagnetic", "kind_of_order_is_decided_in_this_method": false}, "notes_on_the_results": {"notes": ["At Np the calculation gives a quadrupole coupling eQVzz of −2.05 mm/s, from Vzz = −1.05 along a and η = 0.79 (a coarser mesh of k-points changes it by 0.18 mm/s), with Vzz in 10²¹ V/m².", "No quadrupole coupling is given as a value, since the f shell may be partly filled, and this calculation can't be relied on for which of its orbitals are filled.", "No hyperfine field is given, since at Np it usually comes mostly from the 5f electrons' orbital moment, which needs spin–orbit coupling.", "The remaining notes are on the crystal's structure and ground state.", "The magnetic order is undecided, since the lowest states are too close to rank with confidence."]}, "run_times": {"this_property": ["r²SCAN+rVV10 single point with electric field gradients, 2 runs (24 atoms, spin-polarised, 800 eV cutoff): 25 min (147 k-points) and 25 min (216 k-points) on 32 vCPUs."]}}